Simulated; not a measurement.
{"formula": "YCr2Fe10", "space_group": "Immm", "property": "plasma frequency and Fermi velocity", "method": {"name": "r²SCAN", "program": "The DFT code and BoltzTraP2 26.3.1", "known_error": "In our tests on 28 metals, its plasma frequencies missed the measured ones by 13% in the median and were mostly too high, most of all in the magnets Fe and FeSn, at 1.7 and 2.6 times the measured."}, "notes": ["BoltzTraP2 interpolated the bands from 1408 irreducible k-points. The sums over the Fermi surface are at 300 K, without spin–orbit coupling. The plasma frequency is Drude's, unscreened. All electrons are taken to have one mean free path λ, which isn't calculated. Correlations that make electrons heavier are left out.", "These are the figures of the magnetic order that is given, and can change much with that order.", "The remaining notes are on the crystal's structure and ground state.", "r²SCAN puts the magnetic metals Cr, Fe and Co too low in energy beside many of their compounds, so one that has been made can seem unstable, most of all where that element is among its competing phases.", "r²SCAN can give a metal moments that are too large, or that the real one lacks, and can choose the wrong order."], "caution": "The crystal's structure or ground state is in some doubt; see the notes after the results.", "values": {"plasma_frequency_eV": 2.49, "rms_fermi_velocity_1e5_m_per_s": 2.56, "resistivity_times_mean_free_path_1e-16_ohm_m2": 23.3, "lowest_plasma_frequency_eV": 2.19, "highest_plasma_frequency_eV": 2.75, "resistivity_times_mean_free_path_along_best_axis_1e-16_ohm_m2": 21.0, "resistivity_times_mean_free_path_along_worst_axis_1e-16_ohm_m2": 28.1, "spin_polarisation_of_current_percent": 42}, "structure": {"cell": {"a": 4.821, "b": 8.473, "c": 8.472}, "sites": [["Y", "2a", 0, 0, 0], ["Cr", "4i", 0, 0, 0.369], ["Fe", "4g", 0, 0.3555, 0], ["Fe", "4h", 0, 0.2936, 0.5], ["Fe", "4j", 0.5, 0, 0.2312], ["Fe", "8k", 0.25, 0.25, 0.25]], "relaxed_in": "r²SCAN", "starting_structure": "a calculated one from the Materials Project"}, "ground_state": {"method": "r²SCAN", "program": "dft", "energy_above_hull_meV_per_atom": 104, "magnetic_order": "ferrimagnetic"}, "notes_on_the_results": {"notes": ["The plasma frequency is 2.75 eV along a, 2.49 along c and 2.19 along b, with a root mean square of 2.49.", "The resistivity times λ is 21.0 × 10⁻¹⁶ Ω m² along a, 22.1 along c and 28.1 along b, with a harmonic mean of 23.3.", "The mean plasma frequency is 2.09 eV for the majority spin and 1.34 eV for the minority spin, which add in squares. In these sums the two spins have 0.21 and 0.27 states per eV and atom, with root-mean-square velocities of 3.28 and 1.84 × 10⁵ m/s. With one relaxation time, the current's spin polarisation is 42%, in favour of the majority spin.", "The remaining notes are on the crystal's structure and ground state.", "In its magnetic order, a distortion shifts atoms by up to 0.05 Å, which is averaged out in the structure that is given."]}, "run_times": {"this_property": ["r²SCAN single point with band energies, 12 runs (13 atoms, 500 k-points, spin-polarised): from 56 s (bands at 89 k-points) to 4.8 min (bands at 320 k-points) on 16 vCPUs, summing to 20 min.", "BoltzTraP2, band interpolation and Boltzmann transport, 4 runs (13 atoms, 15 bands): from 6 s (89 irreducible k-points) to 15 s (1,408 irreducible k-points) on 4 vCPUs (Intel Xeon), summing to 39 s.", "Together these used 5.5 vCPU-hours."]}}